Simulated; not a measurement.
{"material": "amorphous Ti₀.₈Al₀.₂O₁.₃₈N₀.₃₅ on GaN", "family": "amorphous insulators on GaN and silicon carbide", "design": {"channel": "GaN", "host": "Ti", "guest": "Al", "share": 0.2, "nitrogen": 0.2}, "what": "one cell of amorphous Ti₀.₈Al₀.₂O₁.₃₈N₀.₃₅", "formula": "Al8Ti32N14O55", "method": "Quenched from the melt with the learned potential PET-MAD, which also gave the vibrations, and relaxed with its cell in r²SCAN (our DFT code). The gap with vibrations is from one snapshot, so its difference from the gap at rest is noisy. A gap is at Γ. It passes over one filled level for every 20 anions, and up to as many empty ones that are spread over fewer than ten atoms. The optical permittivity is from r²SCAN in VASP.", "check_against_measurements": {"summary": "Barriers for holes were compared with 18 photoemission values from three groups, mostly of simple oxides on GaN. A change of insulator within one group's values was 0.63 eV off, against 1.03 eV for predicting no change, but among the metal oxides alone it was hardly better than predicting no change. Barriers for electrons failed the same check (1.6 eV off, no better than no change), and oxynitrides, the interface's own dipole and the other properties are unchecked.", "properties": {"barrier for holes": {"bar": "missed, with an error in a change of 0.63 eV, where 0.5 was allowed and predicting no change gives 1.03", "least_change_taken_as_resolved": "0.65 eV"}}, "failed": {"barrier for electrons": "an error in a change of 1.63 eV, against a bar of 0.50 and 1.60 for predicting no change"}}, "known_limit": "Against 12 measured cases on GaN and SiC, ten of this method's conduction edges were within about 0.8 eV, as often high as low. MgO's was about 3 eV too low, and that of an oxide of Al and Ti 1.5 eV too high. So a change in the barrier for electrons between insulators was no better than predicting none.", "caveats": ["By our own rule, a cell is partly crystallised if its cations' strongest Bragg peak is over half a perfect crystal's. Glassy ones have 0.15 to 0.4 of it, and some lie between.", "The hybrid's gaps of these glasses can miss those of real films by about 2 eV either way. Silica's is 9.9 eV against a measured 8.9 (Afanas'ev and Stesmans, 2000), and MgO's barriers on GaN are 2.3 eV for holes and 0.1 for electrons, against a measured 1.2 and 2.8 (Supardan and colleagues, 2019)."], "quench_ps": 14.7, "partly_crystallised": false, "gap_ev": {"r2scan": 2.705, "hse06": 3.713, "dielectric_dependent_pbe0": 3.936, "dielectric_dependent_pbe0_with_vibrations": 3.814}, "cations": {"Al": {"anions_around": 4.5, "median_bond_angstrom": 1.824}, "Ti": {"anions_around": 5.406, "median_bond_angstrom": 1.953}}, "largest_force_left_ev_angstrom": 0.042, "structure_from_learned_potential": {"lattice_angstrom": [[10.909, 0.0, 0.0], [0.0, 10.909, 0.0], [0.0, 0.0, 10.909]], "sites_fractional": [["Ti", 0.8681, 0.4766, 0.6911], ["O", 0.2482, 0.093, 0.9131], ["N", 0.9922, 0.5007, 0.5415], ["Ti", 0.5896, 0.5298, 0.4504], ["Ti", 0.4947, 0.8054, 0.4853], ["Ti", 0.4258, 0.3263, 0.3782], ["O", 0.3731, 0.789, 0.5997], ["Ti", 0.285, 0.241, 0.8372], ["Ti", 0.427, 0.4928, 0.6671], ["O", 0.8822, 0.2448, 0.3819], ["Al", 0.1483, 0.5968, 0.7307], ["N", 0.2672, 0.3527, 0.3932], ["O", 0.1358, 0.1271, 0.326], ["Ti", 0.9955, 0.8082, 0.1073], ["Ti", 0.8663, 0.1028, 0.965], ["Ti", 0.2402, 0.8792, 0.287], ["Ti", 0.0286, 0.6527, 0.4732], ["O", 0.5601, 0.9642, 0.5468], ["Ti", 0.1659, 0.435, 0.5112], ["O", 0.1908, 0.6417, 0.8818], ["O", 0.79, 0.4436, 0.2531], ["O", 0.7437, 0.5941, 0.4337], ["O", 0.9006, 0.2972, 0.678], ["Ti", 0.0416, 0.2274, 0.236], ["O", 0.2724, 0.4882, 0.1874], ["O", 0.5633, 0.6156, 0.6106], ["Al", 0.2822, 0.3398, 0.1233], ["O", 0.1201, 0.8637, 0.9878], ["O", 0.6669, 0.1559, 0.4176], ["N", 0.7396, 0.4673, 0.811], ["N", 0.4302, 0.345, 0.7636], ["O", 0.4552, 0.5936, 0.0725], ["O", 0.4823, 0.6574, 0.389], ["O", 0.7592, 0.8703, 0.6484], ["Ti", 0.481, 0.2328, 0.6381], ["O", 0.8813, 0.0837, 0.5964], ["O", 0.4253, 0.8985, 0.3731], ["N", 0.4933, 0.392, 0.5358], ["O", 0.1424, 0.2846, 0.7802], ["Ti", 0.7462, 0.404, 0.9658], ["O", 0.0087, 0.5268, 0.783], ["O", 0.1268, 0.2463, 0.5538], ["N", 0.1725, 0.5921, 0.4076], ["Ti", 0.089, 0.9708, 0.8456], ["Ti", 0.0276, 0.1916, 0.6903], ["O", 0.6715, 0.7377, 0.8677], ["N", 0.6432, 0.1754, 0.6626], ["Ti", 0.4029, 0.5966, 0.2313], ["O", 0.5708, 0.3485, 0.0013], ["Al", 0.4593, 0.9434, 0.1171], ["O", 0.0998, 0.0063, 0.6624], ["O", 0.2558, 0.8845, 0.7945], ["Al", 0.2498, 0.7836, 0.9302], ["O", 0.7883, 0.2445, 0.9407], ["O", 0.3087, 0.9713, 0.1774], ["Ti", 0.7136, 0.8403, 0.2537], ["N", 0.5863, 0.8219, 0.1338], ["O", 0.3906, 0.8488, 0.9802], ["O", 0.3246, 0.3583, 0.9697], ["O", 0.5244, 0.9433, 0.7816], ["N", 0.9035, 0.4657, 0.0291], ["O", 0.6974, 0.5806, 0.0685], ["Ti", 0.3893, 0.9943, 0.8636], ["O", 0.1407, 0.2729, 0.1168], ["O", 0.4088, 0.2672, 0.1952], ["O", 0.037, 0.3928, 0.3043], ["O", 0.2022, 0.9111, 0.459], ["O", 0.6706, 0.8078, 0.4177], ["Ti", 0.8212, 0.8438, 0.8759], ["Ti", 0.9352, 0.9219, 0.6221], ["Ti", 0.2239, 0.8587, 0.6113], ["Ti", 0.1163, 0.5407, 0.2559], ["N", 0.4001, 0.1613, 0.4641], ["O", 0.7946, 0.6358, 0.6622], ["Al", 0.2278, 0.1881, 0.441], ["Ti", 0.0084, 0.5788, 0.9581], ["O", 0.077, 0.863, 0.2375], ["Al", 0.6539, 0.6105, 0.7587], ["O", 0.7528, 0.0074, 0.8524], ["Ti", 0.7722, 0.219, 0.5537], ["O", 0.3743, 0.1234, 0.7296], ["O", 0.9488, 0.5967, 0.3255], ["O", 0.4831, 0.0707, 0.0008], ["Al", 0.4622, 0.4294, 0.9142], ["Ti", 0.8506, 0.5696, 0.1599], ["O", 0.9141, 0.1518, 0.1479], ["Ti", 0.6541, 0.0006, 0.7017], ["O", 0.681, 0.2283, 0.1706], ["N", 0.9621, 0.8647, 0.7802], ["O", 0.5146, 0.4607, 0.3042], ["O", 0.9053, 0.7071, 0.9524], ["O", 0.5298, 0.0558, 0.2286], ["O", 0.121, 0.7246, 0.6277], ["O", 0.5005, 0.5644, 0.8301], ["Ti", 0.7825, 0.1528, 0.2756], ["O", 0.76, 0.3912, 0.5276], ["O", 0.8835, 0.9268, 0.018], ["O", 0.3027, 0.7281, 0.2329], ["Ti", 0.5349, 0.2024, 0.1035], ["Ti", 0.5187, 0.0542, 0.4031], ["Al", 0.7701, 0.7352, 0.5312], ["N", 0.2566, 0.5026, 0.6429], ["N", 0.0518, 0.6366, 0.1198], ["O", 0.9217, 0.7981, 0.4998], ["Ti", 0.585, 0.6952, 0.0198], ["O", 0.7824, 0.9873, 0.2722], ["N", 0.9949, 0.1128, 0.858], ["O", 0.8389, 0.7518, 0.1906], ["Ti", 0.8737, 0.4396, 0.397]]}, "structure_after_r2scan": {"lattice_angstrom": [[10.993, -0.232, -0.138], [-0.232, 10.876, -0.159], [-0.138, -0.159, 10.789]], "sites_fractional": [["Ti", 0.8638, 0.4728, 0.6869], ["O", 0.2541, 0.0963, 0.9122], ["N", 0.9949, 0.5018, 0.5384], ["Ti", 0.5817, 0.5348, 0.445], ["Ti", 0.4949, 0.8032, 0.4909], ["Ti", 0.4211, 0.3229, 0.3781], ["O", 0.3709, 0.7949, 0.5996], ["Ti", 0.2904, 0.2437, 0.8359], ["Ti", 0.4267, 0.4956, 0.6676], ["O", 0.8805, 0.2446, 0.3841], ["Al", 0.149, 0.5973, 0.7303], ["N", 0.2653, 0.3473, 0.3927], ["O", 0.1262, 0.1237, 0.3286], ["Ti", 0.9975, 0.8095, 0.1088], ["Ti", 0.8682, 0.1061, 0.9679], ["Ti", 0.2477, 0.8742, 0.2888], ["Ti", 0.0311, 0.6538, 0.4733], ["O", 0.5672, 0.9629, 0.5433], ["Ti", 0.1656, 0.4352, 0.5051], ["O", 0.1917, 0.6444, 0.8835], ["O", 0.789, 0.4372, 0.249], ["O", 0.7405, 0.5867, 0.4306], ["O", 0.9048, 0.2974, 0.6855], ["Ti", 0.0385, 0.2252, 0.2397], ["O", 0.2686, 0.4832, 0.1877], ["O", 0.5628, 0.6277, 0.6087], ["Al", 0.2781, 0.3318, 0.1249], ["O", 0.1207, 0.8704, 0.9906], ["O", 0.6647, 0.1592, 0.4192], ["N", 0.7375, 0.4652, 0.804], ["N", 0.4281, 0.3522, 0.7636], ["O", 0.4539, 0.5743, 0.0584], ["O", 0.4719, 0.6558, 0.3862], ["O", 0.7589, 0.8672, 0.6487], ["Ti", 0.4842, 0.2355, 0.6405], ["O", 0.8766, 0.0835, 0.6002], ["O", 0.4258, 0.8927, 0.3739], ["N", 0.4968, 0.3967, 0.5353], ["O", 0.1479, 0.2893, 0.7853], ["Ti", 0.7425, 0.3988, 0.9588], ["O", 0.0099, 0.5264, 0.7803], ["O", 0.1261, 0.2487, 0.5557], ["N", 0.1739, 0.5988, 0.4056], ["Ti", 0.0918, 0.9798, 0.8515], ["Ti", 0.0304, 0.1939, 0.6949], ["O", 0.6759, 0.7399, 0.868], ["N", 0.6436, 0.1778, 0.666], ["Ti", 0.4009, 0.5961, 0.2225], ["O", 0.5681, 0.3485, 0.9968], ["Al", 0.4608, 0.9396, 0.1172], ["O", 0.0989, 0.0135, 0.6661], ["O", 0.2535, 0.8882, 0.7963], ["Al", 0.2452, 0.79, 0.9335], ["O", 0.7842, 0.2419, 0.937], ["O", 0.3119, 0.9679, 0.1799], ["Ti", 0.7135, 0.8332, 0.2556], ["N", 0.5806, 0.8109, 0.135], ["O", 0.3903, 0.8521, 0.9788], ["O", 0.3261, 0.3567, 0.974], ["O", 0.5262, 0.9457, 0.7798], ["N", 0.8989, 0.4656, 0.0293], ["O", 0.6949, 0.5769, 0.0637], ["Ti", 0.3933, 0.9966, 0.8602], ["O", 0.1355, 0.264, 0.1174], ["O", 0.4049, 0.2613, 0.1933], ["O", 0.0386, 0.3926, 0.3072], ["O", 0.2085, 0.9211, 0.4613], ["O", 0.6695, 0.7986, 0.417], ["Ti", 0.8265, 0.8447, 0.8748], ["Ti", 0.9326, 0.9237, 0.6221], ["Ti", 0.2253, 0.8638, 0.613], ["Ti", 0.1155, 0.5435, 0.2515], ["N", 0.399, 0.161, 0.4669], ["O", 0.7967, 0.6346, 0.6625], ["Al", 0.2243, 0.182, 0.4467], ["Ti", 0.0027, 0.5792, 0.9541], ["O", 0.0826, 0.8598, 0.2444], ["Al", 0.6591, 0.6121, 0.7555], ["O", 0.758, 0.0074, 0.8526], ["Ti", 0.7749, 0.2188, 0.5607], ["O", 0.3797, 0.1241, 0.7295], ["O", 0.9497, 0.5943, 0.3212], ["O", 0.4876, 0.0686, 0.0021], ["Al", 0.4585, 0.4456, 0.9298], ["Ti", 0.8467, 0.5683, 0.1608], ["O", 0.9044, 0.1534, 0.1497], ["Ti", 0.6581, 0.0019, 0.7027], ["O", 0.6791, 0.2303, 0.169], ["N", 0.9636, 0.8685, 0.7792], ["O", 0.5093, 0.4593, 0.2992], ["O", 0.9071, 0.7084, 0.9494], ["O", 0.5322, 0.0529, 0.2319], ["O", 0.1236, 0.7257, 0.6292], ["O", 0.509, 0.5695, 0.8317], ["Ti", 0.7743, 0.1511, 0.2773], ["O", 0.7703, 0.3897, 0.5338], ["O", 0.8876, 0.93, 0.0202], ["O", 0.3037, 0.7239, 0.2186], ["Ti", 0.5332, 0.2097, 0.0996], ["Ti", 0.5165, 0.0532, 0.4033], ["Al", 0.7694, 0.7301, 0.5312], ["N", 0.2572, 0.5069, 0.6407], ["N", 0.0554, 0.6418, 0.1172], ["O", 0.9209, 0.794, 0.5005], ["Ti", 0.5855, 0.6868, 0.0118], ["O", 0.7779, 0.985, 0.2766], ["N", 0.9982, 0.118, 0.8647], ["O", 0.8396, 0.7522, 0.1909], ["Ti", 0.8758, 0.4354, 0.3942]]}, "run_times": ["r²SCAN and HSE06 on the channel's crystal in our DFT code (4 atoms): 11 s on 16 vCPUs (Intel Xeon).", "melt, quench and vibrations of the glass with PET-MAD, 6 runs (109 atoms): 1,982 to 2,164 s each on 4 vCPUs (AMD EPYC).", "r²SCAN relaxation of the glass in our DFT code, 6 runs (109 atoms): 242 to 637 s each on 16 vCPUs (AMD EPYC).", "levels of the glass in our DFT code, once with HSE06 and twice with dielectric-dependent PBE0, 6 runs (109 atoms): 271 to 1,607 s each on 16 vCPUs (AMD EPYC, Intel Xeon).", "melt and quench of the insulator on the channel with PET-MAD, 10 runs (299 atoms): 1,176 to 2,366 s each on 16 vCPUs (AMD EPYC).", "r²SCAN relaxation of the stack in our DFT code, 10 runs (389 atoms): 447 to 1,039 s each on 16 vCPUs (AMD EPYC, Intel Xeon)."]}